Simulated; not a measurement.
{"formula": "BaLa2In2Se7", "space_group": "Pbam", "property": "relaxed structure and ground state", "method": {"name": "r²SCAN0", "program": "dft", "in_general": "The crystal is relaxed with density functional theory in a plane-wave PAW code, using r²SCAN0, a hybrid of r²SCAN with a quarter of exact exchange, with spin. DFT starts from a learned potential's guess (PET-MAD or PET-OMat) where that lies near the starting structure, and from the starting structure too where the guess goes far. A few collinear magnetic orders are tried wherever a moment survives, and the relaxation keeps the starting symmetry unless such an order lowers it. All this is at 0 K, for perfectly ordered crystals, without zero-point energy, spin–orbit coupling, a Hubbard U or long-range dispersion forces. Here r²SCAN relaxes each crystal first and searches its magnetic orders. r²SCAN0 then relaxes it again on a coarser k-mesh, and its energy is corrected to the usual mesh by the change that r²SCAN shows between the two. In HSE06, where we tested it, that leaves an error of about 2 meV per atom in an insulator, and up to 20 in a metal. Where both functionals give a crystal no moments and a gap of over 0.15 eV, and r²SCAN shows that the coarser mesh displaces its structure, that is corrected in the same way.", "caveats": ["r²SCAN0 is meant for wide gaps. In our tests, those that it put under 5 eV were 0.8 eV too wide on average."]}, "structure": {"cell": {"a": 12.209, "b": 13.03, "c": 4.208}, "sites": [["Ba", "2a", 0, 0, 0], ["La", "4g", 0.1174, 0.3576, 0], ["In", "4h", 0.2157, 0.6217, 0.5], ["Se", "2d", 0, 0.5, 0.5], ["Se", "4g", 0.1425, 0.7142, 0], ["Se", "4h", 0.0806, 0.1948, 0.5], ["Se", "4h", 0.2125, 0.9365, 0.5]], "relaxed_in": "r²SCAN0", "starting_structure": "a calculated one from the Open Quantum Materials Database", "before_relaxation": {"space_group": "Pbam", "cell": {"a": 12.231, "b": 13.044, "c": 4.237}, "sites": [["Ba", "2a", 0, 0, 0], ["La", "4g", 0.117, 0.3579, 0], ["In", "4h", 0.215, 0.6214, 0.5], ["Se", "2d", 0, 0.5, 0.5], ["Se", "4g", 0.1415, 0.7184, 0], ["Se", "4h", 0.0779, 0.1959, 0.5], ["Se", "4h", 0.2113, 0.9338, 0.5]]}}, "values": {"volume_Å3_per_atom": 27.89, "density_g_per_cm3": 5.94, "formation_energy_eV_per_atom": -1.847, "band_gap_eV": 2.57, "least_direct_gap_eV": 2.57, "magnetic_order": "none"}, "notes_on_the_results": {"notes": ["Relaxed BaLa₂In₂Se₇: space group Pbam, 24 atoms in the primitive cell, 27.89 Å³ per atom, 5.94 g/cm³", "Neighbours: Ba has 10 Se (8 at 3.44 and 2 at 4.11 Å). La has 8 Se at 3.02 to 3.48 Å. In has 5 Se (4 at 2.57 to 2.66 and 1 at 3.07 Å). Se1 has 2 In at 3.07 Å and 4 La at 3.15 Å. Se2 has 2 In at 2.58 Å (109° apart), 2 La at 3.31 and 3.48 Å and 1 Ba at 4.11 Å. Se3 and Se4 have 1 In at 2.57 to 2.66 Å, 2 La at 3.02 to 3.13 Å and 2 Ba at 3.44 Å.", "Formation energy: −1.847 eV per atom, from bcc Ba (space group Im-3m), double hcp La (space group P6_3/mmc), tetragonal In (space group I4/mmm) and trigonal Se (space group P3_121).", "Magnetism: no moments.", "r²SCAN had relaxed the crystal to 28.11 Å³ per atom.", "Band gap (r²SCAN0): 2.57 eV, direct, at Γ. On this structure r²SCAN's gap is 1.30 eV, and direct. r²SCAN0 is meant for wide gaps. In our tests, those that it put under 5 eV were 0.8 eV too wide on average."]}, "run_times": {"this_calculation": ["The learned potential PET-MAD, first guess at the structure, which DFT may not use (24 atoms): 11 s on 4 vCPUs (AMD EPYC).", "r²SCAN single point, 2 runs (24 atoms): 26 s (12 k-points) and 30 s (20 k-points, spin-polarised) on 4 vCPUs.", "r²SCAN single point, 2 runs (24 atoms): 12 s (81 k-points) and 22 s (96 k-points) on 16 vCPUs (AMD EPYC).", "r²SCAN relaxation (24 atoms, 20 k-points, 6 steps): 27 s on 16 vCPUs (AMD EPYC).", "r²SCAN0 relaxation (24 atoms, 12 k-points, 6 steps): 1.7 min on 32 vCPUs (AMD EPYC).", "r²SCAN single point with band energies (24 atoms, 20 k-points, bands at 54 k-points): 31 s on 16 vCPUs (AMD EPYC).", "r²SCAN single point with band energies (24 atoms, 20 k-points, bands at 4 k-points): 25 s on 4 vCPUs (Intel Xeon).", "r²SCAN0 single point with band energies (24 atoms, 24 k-points, bands at 1 k-point): 52 s on 32 vCPUs (AMD EPYC).", "Together these used 1.9 vCPU-hours."]}}